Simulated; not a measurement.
{"formula": "SrAu2Al3", "space_group": "C2/m", "property": "plasma frequency and Fermi velocity", "method": {"name": "r²SCAN", "program": "The DFT code and BoltzTraP2 26.3.1", "known_error": "In our tests on 28 metals, its plasma frequencies missed the measured ones by 13% in the median and were mostly too high, most of all in the magnets Fe and FeSn, at 1.7 and 2.6 times the measured."}, "notes": ["BoltzTraP2 interpolated the bands from 1796 irreducible k-points. The sums over the Fermi surface are at 300 K, without spin–orbit coupling. The plasma frequency is Drude's, unscreened. All electrons are taken to have one mean free path λ, which isn't calculated. Correlations that make electrons heavier are left out."], "structure": {"cell": {"a": 15.38, "b": 4.301, "c": 8.423, "beta": 112.97}, "sites": [["Sr", "4i", 0.147, 0, 0.0831], ["Au", "4i", 0.1708, 0, 0.6242], ["Au", "4i", 0.4864, 0, 0.8234], ["Al", "4i", 0.015, 0, 0.3466], ["Al", "4i", 0.3239, 0, 0.5602], ["Al", "4i", 0.3785, 0, 0.2707]], "relaxed_in": "r²SCAN", "starting_structure": "a calculated one from the Alexandria database"}, "values": {"plasma_frequency_eV": 4.46, "rms_fermi_velocity_1e5_m_per_s": 6.16, "resistivity_times_mean_free_path_1e-16_ohm_m2": 16.5, "lowest_plasma_frequency_eV": 3.25, "highest_plasma_frequency_eV": 5.54, "resistivity_times_mean_free_path_along_best_axis_1e-16_ohm_m2": 11.7, "resistivity_times_mean_free_path_along_worst_axis_1e-16_ohm_m2": 26.4}, "ground_state": {"method": "r²SCAN", "program": "dft", "energy_above_hull_meV_per_atom": 75, "magnetic_order": "none"}, "notes_on_the_results": {"notes": ["The plasma frequency is 5.54 eV along b, 4.30 along [10−1] and 3.25 at 22° from the normal to the ab plane, with a root mean square of 4.46. On their own k-mesh, these sums have 0.43 states per eV and atom at the Fermi level.", "The resistivity times λ is 11.7 × 10⁻¹⁶ Ω m² along b, 17.2 along [10−1] and 26.4 at 22° from the normal to the ab plane, with a harmonic mean of 16.5.", "The remaining notes are on the crystal's structure and ground state.", "Another structure of this formula, one from Alexandria in space group C2/m too but with its atoms arranged differently, lies 49 meV per atom below the crystal."]}, "run_times": {"this_property": ["r²SCAN single point with band energies, 8 runs (12 atoms, 200 k-points): from 15 s (bands at 95 k-points) to 40 s (bands at 898 k-points) on 16 vCPUs (Intel Xeon), summing to 3.5 min.", "BoltzTraP2, band interpolation and Boltzmann transport, 4 runs (12 atoms, 7 bands): from 4 s (95 irreducible k-points) to 14 s (1,796 irreducible k-points) on 4 vCPUs (AMD EPYC), summing to 27 s.", "Together these used 58 vCPU-minutes."]}}